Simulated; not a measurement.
{"formula": "CuInSe2", "space_group": "I-42d", "property": "the electronic and static permittivities, Born charges and optical vibrations at Γ", "method": {"name": "the dielectric response, starting from the crystal as relaxed in HSEsol", "program": "our DFT code", "as_run": ["Our DFT code calculated the response to a field and the vibrations at Γ by perturbation theory in HSEsol, for the relaxed crystal. The force constants come from a coarser k-mesh than usual, and are corrected by the change that r²SCAN shows between the two."], "in_general": "Perturbation theory gives the electronic permittivity and, except in most magnets, the Born charges. Where it can't take the ground state's functional, another stands in. Harmonic vibrations give the ions' part. Against measurements, r²SCAN's electronic permittivity was typically 5% off (HSE06's 2%), at worst 31% high or 66% low, and the top frequency 3%. Across 120 crystals, r²SCAN's static permittivity was typically 4% off below 20, and 21% above. Our DFT code gives the electrons' response and force constants. A repeat uses VASP. Our own scripts take slopes where runs give only forces or Berry phases, impose symmetry and sum rules, find the modes, and apply Gonze and Lee's formulas."}, "notes": ["Our DFT code calculated the response to a field and the vibrations at Γ by perturbation theory in HSEsol, for the relaxed crystal. The force constants come from a coarser k-mesh than usual, and are corrected by the change that r²SCAN shows between the two."], "caution": "Some of these results are doubtful; see the notes after them.", "values": {"electronic_permittivity": null, "static_permittivity": null, "refractive_index": null, "birefringence": null, "lowest_optical_vibration_at_Γ_in_cm⁻¹": null, "highest_vibration_at_Γ_without_the_longitudinal_shift_in_cm⁻¹": null, "highest_vibration_at_Γ_with_the_longitudinal_shift_in_cm⁻¹": null}, "structure": {"cell": {"a": 5.755, "c": 11.578}, "sites": [["Cu", "4a", 0, 0, 0], ["In", "4b", 0, 0, 0.5], ["Se", "8d", 0.2244, 0.25, 0.125]], "relaxed_in": "HSEsol", "starting_structure": "a measured one from the Crystallography Open Database"}, "notes_on_the_results": {"notes": ["This tool's values are printed only as calculated, and are too unsure to count as results. The response to a field didn't converge with the k-points of our usual mesh, and no finer one was run. Our DFT code puts the error of ε∞ at 3.7.", "Electronic permittivity ε∞, with the ions held: 8.17 in the plane of a and b and 7.99 along c, with a mean of 8.11. Well below the gap and above the vibrations, the mean gives a refractive index of 2.848, and the birefringence is 0.032, with the lower index for a field along c.", "Born charges in e, as means over directions: Cu +0.92, In +2.83, Se −1.88 (principal values −2.54, −1.67 and −1.42).", "Static permittivity, with the ions free and the cell held: 10.4 in the plane of a and b and 11.1 along c, with a mean of 10.6. Of the 2.51 that the ions add to the mean, 0.80 comes from the vibration at 211 cm⁻¹ (kinetic energy 57% Se and 40% In), 0.55 from that at 185 cm⁻¹ (59% Se and 37% Cu) and 0.55 from that at 187 cm⁻¹ (50% Se and 41% Cu). The lowest vibration that adds 0.1 or more is at 71 cm⁻¹ (37% Cu, 34% In and 30% Se), and adds 0.21. The polar vibrations' mean frequency, weighted by what each adds and taken over inverse squares, is 155 cm⁻¹.", "Optical vibrations at Γ, without the longitudinal shift, in cm⁻¹: 59* (×2), 71*, 77* (×2), 80, 140* (×2), 157, 173, 179, 185* (×2), 187*, 196, 211* (×2), 217* (×2), 217*, 221. Those marked * are infrared-active. The lowest one's kinetic energy is 41% Cu, 34% Se and 25% In, and the highest one's 68% Se and 29% In. With the field that a long polar wave brings, the highest frequency in any direction is 234 cm⁻¹, and that vibration's kinetic energy is 65% Se and 34% In."], "on_the_method": {"caveats": ["This tool's values are printed only as calculated, and are too unsure to count as results."]}}, "run_times": {"this_calculation": ["Our DFT code, HSEsol DFPT Γ-point phonons with their ground state (8 atoms, 32 k-points): 7.8 min on 16 vCPUs (Intel Xeon).", "Our DFT code, r²SCAN DFPT Γ-point phonons with their ground state (8 atoms, 32 k-points): 2.9 min on 4 vCPUs (Intel Xeon).", "Our DFT code, r²SCAN DFPT Γ-point phonons with their ground state (8 atoms, 200 k-points): 3.8 min on 16 vCPUs (Intel Xeon).", "Our DFT code, HSEsol single point (8 atoms, 75 k-points): 47 s on 16 vCPUs (Intel Xeon).", "Our DFT code, HSEsol DFPT permittivity and Born charges with their ground state (8 atoms, 75 k-points, 144-point k-mesh for the field's response in a reduced basis, 2×2×2 k-mesh for the exact exchange in that response): 38 min on 32 vCPUs (AMD EPYC).", "Together these used 24 vCPU-hours."]}}